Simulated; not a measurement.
{"formula": "Cu2In2Te3S", "space_group": "C2", "property": "point defect", "of": {"defect": "Mg on Cu's site"}, "method": {"name": "r²SCAN+rVV10 supercell at one k-point, searched from several starting structures in PBEsol, corrected for its size, and set against HSE06's band edges", "program": "VASP 6.6.1, with our DFT code for the band edges and the permittivity, and pydefect 0.10.1 for the correction", "known_error": "Twenty donors' levels were 0.15 eV from measured ones on average, but the seven deeper than 0.1 eV were 0.4 off and the worst 1.4; formation energies were 0.5 eV off for Schottky and Frenkel pairs, nearly all in halides, and a like calculation of neutral oxygen vacancies was 0.8 eV off."}, "notes": ["Charges from +1 to −1 were calculated, in a supercell of 48 atoms whose images lie 11.3 Å apart. There, at one mean-value k-point, away from Γ, VASP relaxed eleven defect structures with PBEsol, and then, with r²SCAN+rVV10, the best at each charge that the defect held. A relaxation stops, often at its first step in the second functional, once it is predicted to gain under 4 meV more in the first or 8 meV in the second, and that gain is counted. One that runs out of steps may have up to 50 meV left. The size correction (after Kumagai and Oba) uses a static permittivity of 12.5 to 13.7 by axis, from our DFT code's perturbation theory with r²SCAN. That functional gives this crystal a direct gap of only 0.45 eV, so the permittivity is a rough one, from a coarse k-mesh that avoids the points of high symmetry.", "Only the nearest neighbours are listed, so longer bonds may be left out.", "The remaining notes are on the crystal's structure and ground state.", "r²SCAN+rVV10 puts Cu's and Ag's filled d levels too high, so such a compound's gap is typically 0.6 to 1.1 eV too narrow, and can close.", "With spin–orbit coupling a gap in r²SCAN+rVV10 is usually too narrow, so it needn't be nearer the real one than the gap without."], "structure": {"cell": {"a": 13.473, "b": 6.014, "c": 6.04, "beta": 116.6}, "sites": [["Cu", "4c", 0.1131, 0, 0.8351], ["In", "4c", 0.1203, 0.4564, 0.3844], ["Te", "2a", 0, 0.759, 0], ["Te", "4c", 0.2492, 0.7257, 0.7884], ["S", "2b", 0, 0.2036, 0.5]], "relaxed_in": "r²SCAN+rVV10", "starting_structure": "a calculated one from the Open Quantum Materials Database"}, "values": {"host_band_gap_eV": 0.99, "stable_charges": [1, 0], "transition_levels": [{"charges": "+1/0", "above_valence_band_eV": 0.98, "below_conduction_band_eV": 0.01, "kind": "shallow donor"}], "formation_energy_with_fermi_level_at_valence_band_top_eV": {"+1": 0.44, "0": 1.42, "-1": 3.1}, "formation_energy_with_fermi_level_in_mid_gap_eV": 0.93, "growth_for_these_energies": {"favours_the_defect": "most", "chemical_potentials_from_elements_at_0_K_eV": {"Mg": -2.34, "Cu": 0.0}, "in_equilibrium_with": ["the phases into which the crystal would decompose, in its place", "solid CuInS₂ from the Materials Project", "solid CuInTe₂ from the Materials Project", "solid InTe (structure by analogy)", "solid MgS from the Materials Project"]}}, "ground_state": {"method": "r²SCAN+rVV10", "program": "our DFT code", "energy_above_hull_meV_per_atom": 20, "magnetic_order": "none"}, "notes_on_the_results": {"notes": ["Aligned by the mean electrostatic potential, HSE06's valence-band top lies 0.42 eV below r²SCAN+rVV10's, and its conduction-band bottom 0.15 eV above r²SCAN+rVV10's, whose gap is 0.43 eV with the supercell's settings. These values leave out spin–orbit coupling, which narrows the ground state's gap by 0.12 eV. Unless it is said below, a deep level stays put while those edges move, so its depth changes by that edge's shift.", "The level (+1/0) is shallow: no deeper state of its electron was found by a search that began in PBEsol, and a hydrogen-like model with a calculated band mass of 0.098 free-electron masses binds it by under 0.01 eV. No negative state was found to be stable in the gap (though the crossing (+1/−1) lies only 0.34 eV inside the conduction band).", "At a charge of +1, it has 1 S at 2.43 Å and 3 Te at 2.74 Å, where Cu had 1 S at 2.27 Å and 3 Te at 2.57 to 2.60 Å.", "At a charge of −1 it or the atoms near it can rearrange, but the best such structure that was found misses being stable by 0.69 eV where it comes nearest: it has 1 S at 2.40 Å and 3 Te at 2.80 to 2.85 Å, where Cu had 1 S at 2.27 Å and 3 Te at 2.57 to 2.60 Å, and one In atom has moved 0.9 Å towards the defect's site.", "These energies put the crystal 20 meV per atom above its competing phases of other formulas, which is within the functional's error, so it is taken as level with them, which narrows the chemical potentials' range or fixes them.", "At a charge of −1 the extra electrons spread widely from each of the search's usual starting structures that settled in PBEsol, whose conduction band lies too low. So four distorted starting structures were relaxed again at a k-point where that band lies 0.33 eV higher. The lowest structure that kept those electrons localised was relaxed in r²SCAN+rVV10 at the usual k-point, and kept them there too."]}, "run_times": {"this_property": ["Our DFT code, r²SCAN single point, 2 runs (8 atoms): 14 s (50 k-points) and 20 s (200 k-points) on 4 vCPUs.", "Our DFT code, r²SCAN single point with band energies, 3 runs (8 atoms): from 10 s (5×5×5 k-mesh, bands at 4 k-points) to 40 s (96 k-points, bands at 194 k-points) on 4 vCPUs, summing to 67 s.", "Our DFT code, HSE06 single point with band energies (8 atoms, 75 k-points, bands at 1 k-point): 2.0 min on 16 vCPUs (Intel Xeon).", "Our DFT code, HSE06 single point (8 atoms, 75 k-points): 62 s on 16 vCPUs (AMD EPYC).", "Our DFT code, r²SCAN DFPT permittivity and Born charges with their ground state (8 atoms, 48 k-points): 6.6 min on 4 vCPUs (AMD EPYC 9R45).", "Our DFT code, r²SCAN DFPT Γ-point phonons with their ground state (8 atoms, 48 k-points): 29 min on 4 vCPUs (AMD EPYC 9R45).", "pydefect, finite-size charge corrections, 12 runs: 2 s each on 4 vCPUs (AMD EPYC), summing to 24 s.", "Its runs, timed or not, include those on the perfect crystal, and any on an element, but not those behind its hull of competing phases."]}}